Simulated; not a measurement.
{"formula": "Y3Rh4P4", "space_group": "Immm", "property": "orbital make-up of the electronic states", "method": {"name": "r²SCAN, with Löwdin's projections of the states", "program": "our DFT code", "known_error": "In our tests on 61 crystals, our DFT code and VASP agreed within 0.05 eV on a centre and 1 point on a share nine times in ten, but another choice of orbitals often changes a share by 10 to 60% of itself, and typically moves a centre by 0.1 eV, or by 0.3 for an early metal's d and 0.7 for a metal's p."}, "notes": ["Our DFT code projects the states on free atoms' orbitals, made orthogonal by Löwdin's method, and our own script averages over energy, so counts and shares are approximate.", "A shell's centre is the mean energy of the middle 80% of its filled states, over all its element's atoms, and its marks are the means around their 10% and 90% points. Its count includes its share of the bonds, so a formally empty shell has one too.", "Energies are from the Fermi level, and states are counted down to −12 eV, or −17 for Y 4d and P 3p. A shell may have gaps between its marks, so its centre is a mean and needn't be a level. Weight in a distant band can pull a mark far out, and the centre too.", "Densities of states are of both spins, and are converged to about 5%, except beside narrow peaks and in dips. Those at the Fermi level are averaged over about 0.1 eV, so beside a steep edge they take in its tail.", "The rest of the states lies in shells that aren't named, such as most elements' outer s, or in no orbital, as between the atoms. Most metals' empty p shells aren't projected on, so their neighbours' counts and shares take in part of that weight.", "The d shell of Y is wide enough to take in part of the neighbours' states, so its weight in the filled states and at the Fermi level can be too high."], "values": {"filled_shells": {"Y 4d": {"electrons_per_atom": 2.2, "centre_eV": null, "lower_mark_eV": null, "upper_mark_eV": -0.6}, "Rh 4d": {"electrons_per_atom": 8.3, "centre_eV": -2.97, "lower_mark_eV": -5.5, "upper_mark_eV": -1.0}, "P 3p": {"electrons_per_atom": 3.6, "centre_eV": -4.37, "lower_mark_eV": -6.2, "upper_mark_eV": -1.3}}, "states_at_the_fermi_level_per_eV_per_atom": 0.37, "mean_states_per_eV_per_atom_in_ranges_from_the_fermi_level": {"−1.5 to 0 eV": 0.61, "−0.3 to 0 eV": 0.38, "0 to 0.3 eV": 0.37, "0 to 1.5 eV": 0.4}, "shares_at_the_fermi_level_percent": {"Rh 4d": 47, "P 3p": 24, "Y 4d": 23, "the rest": 6}, "states_at_the_fermi_level_per_eV_per_atom_of_its_element": {"Y 4d": 0.31, "Rh 4d": 0.48, "P 3p": 0.24}}, "structure": {"cell": {"a": 3.957, "b": 6.93, "c": 13.188}, "sites": [["Y", "2a", 0, 0, 0], ["Y", "4j", 0.5, 0, 0.3785], ["Rh", "8l", 0, 0.2983, 0.3233], ["P", "4h", 0, 0.2086, 0.5], ["P", "4i", 0, 0, 0.2199]], "relaxed_in": "r²SCAN", "starting_structure": "a calculated one from the Alexandria database"}, "ground_state": {"method": "r²SCAN", "program": "our DFT code", "energy_above_hull_meV_per_atom": 75, "magnetic_order": "none"}, "notes_on_the_results": {"notes": ["Part of Y 4d lies far down, among the s bands, which pull its lower mark down to −9.3 eV, and can pull its centre too, which comes out at −3.28 eV, so neither is given as a value.", "Within 1.5 eV of the Fermi level the density of states, per eV and atom and averaged over about 0.1 eV, is highest (0.98) at the lower end of that range. Within 1.5 eV of the Fermi level it is lowest (0.28) at the upper end of that range."]}, "run_times": {"this_property": ["Our DFT code, r²SCAN single point with density of states (11 atoms, 9×9×9 k-mesh, 17×17×17 k-mesh for the density of states): 50 s on 16 vCPUs (AMD EPYC)."]}}